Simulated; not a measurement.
{"formula": "KInP2O7", "space_group": "P2_1/c", "property": "surface energy and band edges", "of": {"face": "(0 1 0)", "termination": "O, with O at 0.54 Å and K at 1.10 Å beneath it as cut"}, "method": {"name": "r²SCAN on a slab", "program": "dft"}, "notes": ["The cut isn't flat, but goes round some atoms.", "The cut breaks 13.3 K–O (2.79 to 3.19 Å) and 6.7 In–O (2.15 Å) bonds per nm², for the two new faces together.", "The slab is bare and stoichiometric. A learned potential (PET-OMat) chose its cut and starting positions, from which r²SCAN relaxed it.", "The remaining notes are on the crystal's structure and ground state.", "The gap in r²SCAN is typically 20 to 30% too narrow, by our tests."], "caution": "Some of these results are doubtful; see the notes after them.", "values": {"surface_energy_J_per_m2": null, "ionisation_energy_eV": null, "electron_affinity_eV": null}, "structure": {"cell": {"a": 7.421, "b": 10.495, "c": 8.462, "beta": 106.81}, "sites": [["K", "4e", 0.1717, 0.1781, 0.0604], ["In", "4e", 0.2351, 0.5983, 0.2576], ["P", "4e", 0.1293, 0.6013, 0.8227], ["P", "4e", 0.4446, 0.6411, 0.6945], ["O", "4e", 0.0109, 0.0027, 0.2156], ["O", "4e", 0.0689, 0.7316, 0.7448], ["O", "4e", 0.1285, 0.5968, 0.999], ["O", "4e", 0.3235, 0.6075, 0.5229], ["O", "4e", 0.3427, 0.5757, 0.8192], ["O", "4e", 0.3586, 0.0846, 0.7611], ["O", "4e", 0.4623, 0.717, 0.2359]], "relaxed_in": "r²SCAN", "starting_structure": "a measured one from the Crystallography Open Database", "slab": {"atoms": 44, "thickness_A": 10.5, "surface_cell": {"a": 7.42, "b": 8.46, "gamma": 106.8}}}, "ground_state": {"method": "r²SCAN", "program": "dft", "energy_above_hull_meV_per_atom": 0, "magnetic_order": "none"}, "notes_on_the_results": {"notes": ["More than 3.5 Å below the face, neighbouring atoms move 0.5 Å against each other as the slab relaxes, so it may no longer be a piece of this crystal. So its figures are unreliable, and none is given as a value."], "on_the_method": {"known_error": "None applies, since it gives no value."}}, "run_times": {"this_property": ["The learned potential PET-OMat, first guess at the structure, which DFT may not use (44 atoms): 10 s on 4 vCPUs (Intel Xeon).", "The learned potential PET-OMat, screening and relaxations of candidate slabs, 4 runs: from 3.1 min (at most 128 atoms, 1 face) to 20 min (at most 200 atoms, 8 faces) on 16 vCPUs, summing to 44 min.", "r²SCAN relaxation in a fixed cell, 5 runs (cell with vacuum): from 26 s (88 atoms, 6 k-points, 6 steps) to 3.7 min (132 atoms, 6 k-points, 8 steps) on 16 vCPUs, summing to 7.6 min.", "r²SCAN single point, 10 runs: from 9 s (44 atoms, 30 k-points) to 2.7 min (132 atoms, 6 k-points, cell with vacuum) on 16 vCPUs, summing to 7.8 min.", "r²SCAN single point with band energies, 2 runs (132 atoms, 6 k-points, bands at 17 k-points, cell with vacuum): 2.5 to 2.9 min each on 16 vCPUs (Intel Xeon).", "r²SCAN single point with band energies, 2 runs (44 atoms, bands at 1 k-point): 16 s (8 k-points) and 21 s (12 k-points) on 4 vCPUs (Intel Xeon).", "HSE06 single point, 3 runs: from 32 s (44 atoms, 8 k-points) to 3.1 min (88 atoms, 4 k-points, cell with vacuum) on 16 vCPUs (Intel Xeon), summing to 5.2 min.", "Together these used 19 vCPU-hours.", "These runs were for 3 cuts of its faces together."]}}